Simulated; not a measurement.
{"formula": "Cs3Tl2I3Br2", "space_group": "I4/mmm", "property": "spin–orbit splittings at the band edges", "method": {"name": "r²SCAN with spin–orbit coupling", "program": "dft", "known_error": "In our tests on 11 semiconductors with no atom heavier than tellurium, r²SCAN's split-off energies were typically 5% under the measured ones (in Carrier and Wei, arXiv:cond-mat/0403409), while its gaps are usually too narrow, and its spin splittings have had only one test against measurement (Sakano et al., arXiv:1205.3005)."}, "notes": ["The bands, and so the gap, were made self-consistent with spin–orbit coupling, with no atom moved.", "The crystal has an inversion, which with time reversal keeps every level twofold, so no band's spins are split.", "The ground state's gap with the coupling is from another run, whose band edges were sought in another way.", "Coordinates of k are in the reciprocal axes of the conventional cell.", "The remaining notes are on the crystal's structure and ground state.", "Without spin–orbit coupling, the gap in r²SCAN+rVV10 of a halide of Tl or Pb is typically about 10% too narrow.", "With spin–orbit coupling a gap in r²SCAN+rVV10 is usually too narrow, so it needn't be nearer the real one than the gap without."], "values": {"r²SCAN_gap_without_the_coupling_eV": 3.34, "r²SCAN_gap_with_the_coupling_eV": 3.15, "valence_top_at": "near k = (0.4, 0, 0.06)", "conduction_bottom_at": "zone-boundary point k = (0, 0, 1)", "valence_spin_splitting_meV": 0, "valence_spin_splitting_coefficient_α_eV_Å": 0, "conduction_spin_splitting_meV": 0, "conduction_spin_splitting_coefficient_α_eV_Å": 0}, "structure": {"cell": {"a": 5.514, "c": 35.495}, "sites": [["Cs", "2a", 0, 0, 0], ["Cs", "4e", 0, 0, 0.3896], ["Tl", "4e", 0, 0, 0.2087], ["I", "2b", 0, 0, 0.5], ["I", "4e", 0, 0, 0.1053], ["Br", "4d", 0, 0.5, 0.25]], "relaxed_in": "r²SCAN+rVV10", "starting_structure": "a calculated one from the Alexandria database"}, "ground_state": {"method": "r²SCAN+rVV10", "program": "dft", "energy_above_hull_meV_per_atom": 140, "magnetic_order": "none"}, "notes_on_the_results": {"notes": ["Without the coupling, neither edge is a threefold level that lies clear of the other bands, so no split-off energy is given."]}, "run_times": {"this_property": ["r²SCAN single point, 2 runs (10 atoms): 4 s (25 k-points) and 7 s (100 k-points) on 4 vCPUs (AMD EPYC).", "r²SCAN single point with band energies, 2 runs (10 atoms, 25 k-points): 9 s (bands at 30 k-points) and 9 s (bands at 23 k-points) on 4 vCPUs (AMD EPYC).", "r²SCAN+SOC single point with band energies (10 atoms, 25 k-points, with a search for the band edges over many further k-points): 9 s on 16 vCPUs (AMD EPYC).", "Together these used 4.3 vCPU-minutes."]}}